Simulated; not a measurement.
{"material": "amorphous Hf₆₂Al₃₈ oxide", "nominal_atomic_percent": {"Al": 13.52, "Hf": 22.06, "O": 64.41}, "how_its_cells_were_made": "The learned potential PET-MAD-S 1.6 cooled 6 melts of about 103 atoms (starting temperature 3900 to 4400 K) at 87 to 97 K/ps, with its pressure corrected to DFT's, to 45% of their starting temperature, and then to 300 K in a few ps. VASP, in r²SCAN+rVV10 without spin, then relaxed each glass's atoms and volume at 0 K. Springs kept the hot anions from pairing. So fast a quench leaves more disorder than a real glass has, and the composition may really crystallise or unmix.", "cell": "Number 5 of 6. One cell's values scatter about the glass's.", "atoms_in_the_cell": {"Al": 14, "Hf": 23, "O": 67}, "structure": {"method": "A learned potential's quench, last relaxed in r²SCAN+rVV10 by our DFT code.", "cubic_cell_side_angstrom": 10.607, "positions_angstrom": {"Al": [[1.36, 3.4, 3.87], [4.09, 5.27, 1.22], [10.02, 2.91, 5.99], [0.58, 5.15, 1.48], [10.19, 8.35, 2.76], [4.84, 6.99, 9.27], [6.86, 2.37, 5.47], [9.81, 4.99, 7.59], [7.14, 4.12, 2.74], [9.57, 5.73, 4.4], [7.09, 5.13, 5.66], [2.29, 7.64, 1.41], [3.98, 4.41, 5.31], [1.76, 6.38, 4.18]], "Hf": [[0.23, 8.01, 6.73], [9.97, 2.1, 1.57], [6.24, 10.42, 7.63], [2.2, 10.59, 7.94], [6.75, 0.58, 2.76], [2.0, 3.25, 7.59], [4.48, 10.01, 0.33], [9.84, 1.21, 8.53], [3.92, 0.89, 5.23], [2.3, 2.46, 0.06], [9.81, 0.39, 4.73], [5.21, 4.04, 8.6], [3.94, 8.13, 6.68], [8.4, 4.63, 10.43], [9.83, 8.83, 9.95], [4.95, 6.98, 3.83], [7.1, 7.9, 1.06], [7.67, 8.41, 4.9], [4.51, 2.59, 2.57], [1.69, 6.18, 9.44], [2.06, 0.21, 2.6], [7.34, 1.45, 10.33], [7.47, 7.36, 8.03]], "O": [[3.79, 2.71, 9.09], [4.15, 10.13, 6.88], [5.14, 7.99, 0.1], [8.35, 0.98, 1.62], [6.57, 3.72, 6.59], [5.93, 5.97, 8.22], [9.25, 2.56, 10.16], [3.62, 4.38, 7.02], [4.81, 0.61, 3.37], [3.51, 1.1, 1.13], [3.86, 6.82, 2.16], [0.28, 9.94, 8.42], [7.84, 5.06, 4.03], [8.53, 3.74, 1.71], [9.75, 9.14, 5.56], [5.5, 8.34, 5.26], [1.34, 1.65, 8.92], [2.14, 5.86, 0.89], [6.76, 3.38, 9.7], [3.18, 7.22, 4.95], [0.41, 6.63, 5.27], [2.01, 8.8, 6.89], [9.19, 8.39, 1.31], [2.68, 4.82, 4.1], [5.43, 4.62, 2.41], [1.15, 7.96, 10.49], [1.8, 4.21, 9.41], [9.06, 0.04, 10.02], [5.52, 8.35, 8.1], [1.14, 7.42, 2.76], [9.12, 7.37, 3.77], [3.46, 3.64, 1.23], [7.77, 8.29, 9.8], [2.96, 9.26, 1.64], [7.79, 1.15, 8.15], [9.34, 4.66, 5.9], [5.95, 0.96, 5.97], [3.21, 10.0, 9.44], [2.47, 10.34, 4.5], [10.56, 2.1, 3.6], [4.46, 2.85, 4.76], [5.82, 0.27, 9.58], [6.3, 9.81, 1.41], [7.54, 9.15, 6.87], [6.7, 2.58, 3.64], [0.26, 4.97, 3.28], [8.59, 2.04, 5.38], [9.53, 7.81, 8.2], [0.94, 0.99, 0.97], [2.54, 2.14, 3.31], [0.88, 3.46, 1.27], [10.19, 5.6, 0.12], [3.26, 7.04, 8.42], [7.95, 10.28, 4.12], [0.12, 10.01, 3.1], [2.76, 1.59, 6.75], [7.77, 6.7, 6.08], [7.24, 5.94, 0.75], [0.63, 6.01, 7.76], [6.0, 1.91, 1.27], [10.55, 1.1, 6.48], [8.45, 5.46, 8.55], [5.37, 5.51, 5.11], [6.65, 7.74, 3.12], [1.1, 3.43, 5.64], [4.47, 5.39, 10.1], [10.27, 3.28, 7.78]]}}, "density": {"method": "The volume that VASP's r²SCAN+rVV10 gave after the learned potential's quench.", "known_error": "It was 4% from the measured density (root mean square) in 45 oxide glasses and dense films.", "g_per_cm3": 7.73}, "thermal_conductivity": {"method": "Calculated by the harmonic theory of Allen and Feldman, in r²SCAN+rVV10 without spin, by our plane-wave PAW DFT code. That relaxed the cell's atoms again at its volume, to 0.003 eV/Å, and found its force constants by perturbation theory, at 500 eV and Γ. They were interpolated to 4×4×4 wavevectors, with the long-ranged forces of the Born charges. A mode's diffusivity sums its couplings to the others by the heat flux, and we gave that sum's delta function a Gaussian's standard deviation of 1.2 meV, which is four spacings of the lower half of the modes. The modes have Bose–Einstein statistics, and the structure is frozen at every temperature. Anharmonicity, the long free paths of sound waves, any electrons' heat and a film's interfaces are left out.", "known_error": "It usually reads low, and it failed its check on films. For about 55 bulk oxide glasses at room temperature, it gave a median 0.8 of the measured value, and 0.65 to 1.1 for eight in ten. About a quarter of those were measured as diffusivities, which we multiplied by our own heat capacities. For 19 oxide and nitride films the median was 0.8 too, but that range was 0.5 to 1.6, and it predicted the changes between one laboratory's films no better than assuming none. In–Zn and In–Ga–Zn oxides read 0.45 to 0.75, and no oxide of Hf or Zr could be checked. Other temperatures are nearly unchecked, and the cold values can be much lower still, as Si₃N₄'s was at 100 K.", "at_300_k_w_per_m_k": 0.929, "along_x_y_and_z_at_300_k_w_per_m_k": [0.967, 0.898, 0.922], "by_temperature_w_per_m_k": {"100 K": 0.408, "150 K": 0.592, "200 K": 0.738, "250 K": 0.848, "300 K": 0.929, "400 K": 1.03, "500 K": 1.09, "600 K": 1.13}}, "dielectric_response": {"method": "Perturbation theory in r²SCAN+rVV10 by our DFT code, on a shifted 2×2×2 mesh, with the ions' part from the harmonic modes at Γ. One soft mode can dominate that part in a cell.", "known_error": "These weren't themselves checked against measurements. In 356 oxide cells both constants were a median 2% above those of a method in VASP, whose static constant erred by about 25% against measured oxides. That one was 1.6 to 1.8 times too high for five of nine films with much La or Zr, and only 0.4 to 0.6 of the four highest measured constants, those of Nb₂O₅, SrTa₂O₆, LaLuO₃ and a bismuth borate.", "electronic_dielectric_constant": 3.95, "static_dielectric_constant": 17.2, "mean_born_charges_e": {"Al": 3.02, "Hf": 4.91, "O": -2.32}}, "run_times": ["r²SCAN+rVV10 relaxation, perturbation theory with a field and Allen–Feldman sums in our DFT code (104 atoms): 748 s on 16 vCPUs (AMD EPYC)."]}